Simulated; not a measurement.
{"material": "amorphous As₂Te₃", "nominal_atomic_percent": {"As": 40.0, "Te": 60.0}, "how_its_cells_were_made": "A learned potential (a NEP) cooled 6 melts of about 100 atoms (starting temperature 1200 K) at 0.7 K/ps, under 0.3 GPa, and another, PET-MAD, annealed them. VASP, in r²SCAN+rVV10 without spin, then relaxed each glass's atoms and volume at 0 K. The melts were cooled under a load, which was chosen to bring six trial glasses near their measured densities. So fast a quench leaves more disorder than a real glass has, and the composition may really crystallise or unmix.", "cell": "Number 2 of 6. One cell's values scatter about the glass's.", "atoms_in_the_cell": {"As": 40, "Te": 60}, "structure": {"method": "A learned potential's quench, last relaxed in r²SCAN+rVV10 by our DFT code.", "cubic_cell_side_angstrom": 14.838, "positions_angstrom": {"As": [[1.89, 10.03, 6.21], [8.47, 3.55, 2.59], [7.29, 12.72, 8.37], [7.48, 7.4, 0.29], [0.86, 12.54, 12.24], [9.39, 11.77, 7.18], [0.6, 14.2, 6.1], [13.65, 0.27, 4.65], [0.12, 10.53, 4.48], [10.01, 5.49, 2.89], [7.69, 3.42, 10.76], [8.78, 9.14, 4.23], [12.21, 13.1, 4.8], [12.43, 1.37, 6.54], [6.19, 12.23, 5.49], [13.48, 11.66, 12.96], [5.79, 3.78, 14.5], [8.57, 12.09, 4.84], [13.57, 11.6, 6.25], [3.22, 4.76, 6.31], [3.39, 11.86, 9.16], [0.11, 8.75, 7.44], [9.89, 6.9, 0.81], [11.97, 13.08, 11.57], [10.56, 2.67, 8.8], [10.05, 4.21, 10.67], [12.56, 3.87, 6.11], [3.48, 0.34, 4.0], [2.87, 4.39, 3.84], [7.18, 0.29, 2.79], [1.99, 5.1, 12.37], [1.76, 7.58, 12.19], [13.39, 8.74, 0.55], [2.71, 0.65, 10.38], [2.19, 1.29, 5.88], [9.89, 12.51, 12.77], [1.7, 7.59, 14.68], [9.64, 2.97, 0.48], [10.29, 13.69, 0.17], [5.15, 11.54, 3.29]], "Te": [[13.09, 7.14, 13.28], [13.6, 3.48, 12.27], [12.72, 12.05, 2.37], [10.2, 7.84, 8.48], [12.49, 0.35, 14.69], [6.89, 10.44, 9.6], [5.26, 14.25, 12.68], [1.57, 1.56, 13.9], [2.86, 8.49, 4.34], [7.92, 1.58, 8.78], [9.43, 14.46, 3.99], [0.84, 2.77, 4.11], [4.18, 7.91, 0.6], [0.92, 10.01, 0.31], [4.28, 11.57, 11.74], [1.61, 12.59, 3.76], [1.54, 6.98, 8.8], [8.46, 7.3, 10.56], [13.14, 4.16, 8.7], [14.21, 0.65, 8.39], [6.44, 12.95, 1.47], [4.19, 10.66, 0.25], [5.88, 0.01, 5.16], [4.06, 8.08, 8.77], [3.24, 4.55, 14.69], [14.23, 6.82, 2.12], [4.18, 8.52, 11.63], [3.59, 4.55, 10.36], [3.44, 14.61, 14.84], [0.81, 12.11, 9.64], [11.73, 11.42, 9.58], [4.61, 2.59, 3.09], [8.17, 14.15, 10.42], [7.16, 5.57, 13.15], [1.53, 2.73, 9.28], [13.52, 4.67, 0.02], [12.56, 7.66, 4.33], [6.32, 5.02, 1.95], [10.43, 9.1, 2.08], [6.38, 9.22, 3.15], [11.56, 9.88, 6.08], [14.79, 13.64, 1.57], [7.65, 9.24, 7.21], [10.3, 9.94, 13.14], [8.21, 6.53, 4.46], [6.94, 5.35, 9.1], [13.54, 9.53, 11.47], [11.09, 13.7, 7.88], [14.65, 6.66, 5.93], [14.63, 0.1, 12.26], [8.43, 0.72, 14.48], [12.59, 6.81, 9.57], [11.41, 1.95, 2.11], [7.59, 9.66, 13.73], [11.1, 2.27, 12.1], [4.69, 2.02, 11.45], [3.99, 14.31, 8.37], [9.97, 4.01, 6.59], [4.63, 6.94, 5.77], [5.27, 3.37, 7.0]]}}, "density": {"method": "The volume that VASP's r²SCAN+rVV10 gave after the learned potential's quench.", "known_error": "It was about 4% under the measured density in 32 chalcogenide glasses and films.", "g_per_cm3": 5.41}, "thermal_conductivity": {"method": "Calculated by the harmonic theory of Allen and Feldman, in r²SCAN+rVV10 without spin, by our plane-wave PAW DFT code. That relaxed the cell's atoms again at its volume, to 0.003 eV/Å, and found its force constants by perturbation theory, at 300 eV and Γ. They were interpolated to 4×4×4 wavevectors. The long-ranged forces of the Born charges are left out in this cell, where the filled and empty levels at that k-point, which may be a defect's, lie within 0.5 eV, and the levels there are smeared by 0.05 eV. A mode's diffusivity sums its couplings to the others by the heat flux, and we gave that sum's delta function a Gaussian's standard deviation of 0.3 meV, which is four spacings of the lower half of the modes. The modes have Bose–Einstein statistics, and the structure is frozen at every temperature. Anharmonicity, the long free paths of sound waves, any electrons' heat and a film's interfaces are left out.", "known_error": "It usually reads low, and it failed its check on changes. For about 35 chalcogenide glasses and films at room temperature, it gave a median of about 0.75 of the measured value, and 0.6 to 1.15 for eight in ten. Most bulk selenides read about 0.7, as did Ge₂Sb₂Te₅, the best-measured film, while one laboratory's films and two Te-rich glasses mostly read high. It followed the changes among bulk Ge–Ga–Se glasses, but among like tellurides it did worse than assuming none. Other temperatures are unchecked, and many such glasses soften or crystallise below 600 K.", "cautions": ["Some of these results are doubtful; see the notes after them."], "at_300_k_w_per_m_k": 0.14, "along_x_y_and_z_at_300_k_w_per_m_k": [0.136, 0.158, 0.126], "by_temperature_w_per_m_k": {"100 K": 0.131, "150 K": 0.136, "200 K": 0.139, "250 K": 0.14, "300 K": 0.14, "400 K": 0.141, "500 K": 0.141, "600 K": 0.141}, "notes_on_the_results": {"cautions": ["In this cell, some interpolated modes away from Γ are imaginary, and are left out."]}}, "run_times": ["r²SCAN+rVV10 relaxation, perturbation theory and Allen–Feldman sums in our DFT code (100 atoms): 3,269 s on 16 vCPUs (AMD EPYC)."]}